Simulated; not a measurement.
{"formula": "PtPS", "space_group": "Pbcn", "property": "lattice thermal conductivity", "of": {"temperature_K": 300}, "method": {"name": "the phonons' Boltzmann equation by relaxation times, with three-phonon and isotope scattering, and wave-like tunnelling between branches, on forces from r²SCAN+rVV10", "program": "The DFT code and phono3py 4.13, with our own scripts for the force constants", "known_error": "In our tests near 300 K, some in PBEsol, crystals that were too anharmonic for this method or had imaginary modes came out at 0.3 to 4 times the measured value."}, "notes": ["The crystal is taken as perfectly ordered, and any mixing of its elements on one kind of site, as in a solid solution, would usually lower the conductivity, and greatly if their masses differ widely.", "The values leave out spin–orbit coupling.", "The remaining notes are on the crystal's structure and ground state.", "The gap in r²SCAN+rVV10 is typically 20 to 30% too narrow, by our tests."], "caution": "Some of these results are doubtful; see the notes after them.", "structure": {"cell": {"a": 13.922, "b": 5.644, "c": 5.668}, "sites": [["Pt", "8d", 0.1095, 0.2461, 0.1584], ["P", "8d", 0.0793, 0.1311, 0.7825], ["S", "8d", 0.1498, 0.3653, 0.5453]], "relaxed_in": "r²SCAN+rVV10", "starting_structure": "a guess, made by putting other elements into another crystal's structure, and relaxing or resizing it with learned potentials"}, "values": {"conductivity_W_per_m_K": null}, "ground_state": {"method": "r²SCAN+rVV10", "program": "dft", "energy_above_hull_meV_per_atom": 12, "magnetic_order": "none"}, "notes_on_the_results": {"notes": ["The conductivity isn't settled, since the fitted force constants give imaginary phonons, among them one of 4i cm⁻¹ at Γ, moving the atoms mostly along c, with 76% of its kinetic energy on Pt, 12% on S and 12% on P, which may be the fit's error or a real instability.", "With the imaginary modes simply left out, phono3py gives 33 W/(m K) at 300 K, as a mean over directions, with principal values from 3.8 to 55. That is by relaxation times and tunnelling, and without four-phonon scattering. It may be far off, and counts as no value. In our test in DFT, five real crystals with modes of up to 110i cm⁻¹ came out at 0.3 to 1.9 times their measured conductivities.", "Its harmonic spectrum, by frozen waves, leaves it unsettled whether any mode is imaginary. The lowest came out at 5i cm⁻¹ at Γ.", "The remaining notes are on the crystal's structure and ground state.", "Learned potentials relaxed some other structures of this formula and put them higher, and DFT didn't calculate them, so one may still be lower."]}, "run_times": {"this_property": ["Drawing of randomly displaced supercells: 3 s on 4 vCPUs (AMD EPYC).", "r²SCAN+rVV10 single point, 62 runs: from 9 s (120 atoms, 2 k-points) to 1.7 min (120 atoms, 2×2×2 k-mesh) on 16 vCPUs, summing to 30 min.", "r²SCAN DFPT permittivity and Born charges with their ground state (24 atoms, 32 k-points, further k-points of its own for the field's response): 1.9 min on 16 vCPUs (Intel Xeon).", "phono3py, harmonic phonons, after a fit of force constants to given forces (24 atoms, 243 q-points): 83 s on 16 vCPUs (AMD EPYC).", "phono3py, phonon Boltzmann transport by relaxation times with three-phonon scattering, after a fit of force constants to given forces (24 atoms, 243 q-points): 3.0 min on 16 vCPUs (AMD EPYC).", "Together these used 9.8 vCPU-hours."]}}